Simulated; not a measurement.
{"material": "amorphous SiO₂/largely crystalline HfO₂ with an oxide layer of U, at 10.9×10¹⁴ cations/cm²", "family": "thinner and thicker dipole layers between amorphous silica and largely crystalline hafnia", "design": {"dopant": "U", "codopant": null, "share": 50, "cations": 12}, "added_cations_1e14_per_cm2": {"U": 10.88}, "method": "Learned potentials made this structure. NEP89 quenched the two films, and PET-MAD relaxed them, and then, with every mass set to 25 u, melted the middle of the stack at 5000 K, held it at 3200 K for 4.5 ps, cooled it to 1400 K in 9 ps and then to 100 K, and relaxed it. r²SCAN at 500 eV (PAW, Γ point, dipole correction) then relaxed it for up to 12 steps, towards 0.12 eV/Å. Atoms tagged 0 stayed where the potentials put them, and those tagged 2 moved as one body. The undoped stacks' and crystalline oxides' values were calculated beforehand in the DFT code, with the same PAW files. A threshold shift is the vacuum step of a blank, which is the same stack with a layer of HfO₂, less this stack's. The blank's layer has as many cations as this one. What HSE06 adds to the blank is taken from a blank with eight. No cell was tested for whether bonds still join the silica to the hafnia.", "check_against_measurements": "At this dose the method failed its check. With La, Al and Y, mean shifts from the blank were 0.37 V off, where predicting no shift gives 0.29, though the three came out in the measured order. From the stack with no layer, which wasn't the check's zero, they were 0.20 V off. The measured values were interpolated or scaled from other doses, and the other elements and quantities are unchecked at this one. No measured shift was compared for U.", "limits": "There is no silicon channel, gate metal or fixed charge, and the layer was put at the interface by hand. The potentials have no explicit long-range electrostatics. PET-MAD's energies favour large dipoles more than r²SCAN's do, so it probably exaggerates differences between layers. The slab's free faces can set its gap. The melt's height is fixed by an assumed volume for each oxide, which the added thickness mostly repeats.", "note": "This is one small glass. Its step scatters from glass to glass by 0.6 to 1.2 V, depending on the layer, so only the mean of many is a prediction. A state's shares are as the DFT code divides it among the atoms, and another division would give other shares.", "zero_of_the_shifts": "The blank only adds HfO₂ to HfO₂, which should shift nothing, yet its vacuum step lies 0.41 ± 0.05 V from that of the stack with no layer, for an unknown cause. So the zero of these shifts is unsure by about that much, and those from the blank were mostly more negative than the measured ones. This layer's mean shift is negative from the blank and positive from the stack with no layer, so the calculation doesn't show which way it moves a threshold.", "threshold_shift_of_all_cells_V": {"mean": -0.301, "standard_error": 0.068, "cells": 117, "mean_from_the_stack_with_no_layer": 0.096}, "r2SCAN": {"vacuum_step_hafnia_less_silica_eV": -0.681, "slab_gap_eV": 1.165, "highest_filled_state_shares": {"O": 0.95, "Si": 0.0, "Hf": 0.04, "U": 0.0}, "lowest_empty_state_shares": {"O": 0.09, "Si": 0.0, "Hf": 0.0, "U": 0.91}, "threshold_shift_V": -0.462, "largest_force_left_eV_per_angstrom": 0.431, "dopants": {"U": {"effective_coordination_number": 4.27, "oxygen_bond_angstrom": 2.0, "share_of_its_oxygens_on_Si": 0.15, "share_of_its_oxygens_on_Hf": 0.37}}, "Si_O_Si_bridges": 43, "oxygens_on_one_Si": 10, "O_O_bonds": 0}, "structure_from_the_learned_potentials": {"cell_angstrom": [10.5, 10.5, 33.0], "elements": "O O O O O O Si O Si Si Si O O O O O Si Si Si O O O O O O Si Si Si O O O Si O O O O Si O O O O Si O O O O Si Si O O Si Si O O Si O O O O O Si Si Si Si O O O Si O O O Si O O Hf O O Hf O Hf O O O Hf O Hf O O O O Hf O Hf Hf Hf Hf O O O O O O Hf O O O Hf O Hf O O O O Hf O O Hf Hf O O O Hf O O Hf O Hf O O O Hf Hf O O O Hf Hf O O O O Hf O O O O O O O O O U O O O O U O U O O O O U U O O U O O O U O O O U O O U O O O O U O O O U O U O O", "tags": "101110011011010001010010011000100001011110010000100011110011111001010101211122122221221112212111211211222111121122221212211221122111221221112221111111111111111111111111111111111111111111111111", "positions_angstrom": [[7.87, 2.672, 9.954], [5.072, 6.774, 6.688], [4.32, 7.194, 9.966], [5.028, 8.417, 13.326], [2.973, 2.036, 15.752], [7.881, 7.636, 6.351], [1.552, 8.604, 6.693], [5.81, 9.033, 10.78], [3.193, 6.005, 9.862], [4.148, 9.952, 6.526], [8.218, 0.167, 11.851], [1.604, 6.432, 9.766], [2.979, 3.093, 6.595], [2.962, 4.528, 13.876], [3.766, 5.393, 8.418], [9.77, 1.144, 8.782], [4.413, 2.364, 6.826], [5.742, 9.411, 12.342], [8.202, 1.289, 9.186], [3.25, 5.095, 11.216], [1.189, 4.68, 8.177], [5.832, 3.13, 6.518], [10.117, 2.214, 17.616], [2.469, 7.542, 7.558], [9.342, 5.638, 5.63], [10.216, 6.21, 11.739], [4.435, 1.515, 11.715], [9.357, 4.074, 6.076], [6.7, 7.83, 8.542], [0.802, 9.751, 7.557], [0.083, 7.776, 11.586], [0.252, 5.694, 9.038], [4.373, 0.968, 5.978], [9.897, 6.681, 8.038], [2.63, 5.498, 6.095], [2.685, 6.994, 12.963], [3.447, 0.871, 8.98], [7.352, 4.238, 11.986], [0.731, 9.815, 10.095], [8.845, 6.265, 12.588], [1.626, 9.709, 12.644], [7.42, 2.819, 6.798], [1.883, 1.278, 8.796], [5.528, 2.589, 11.204], [0.444, 3.66, 5.988], [4.423, 2.023, 8.415], [1.805, 4.212, 6.72], [0.62, 0.262, 8.796], [7.804, 1.66, 12.323], [3.784, 10.035, 8.118], [9.432, 7.019, 6.497], [6.34, 7.835, 6.965], [5.262, 0.425, 12.573], [9.827, 5.435, 10.323], [5.889, 7.612, 10.017], [8.584, 6.799, 16.875], [8.34, 2.939, 5.39], [7.462, 1.465, 7.732], [2.011, 6.847, 15.762], [3.786, 0.651, 10.513], [2.452, 5.438, 12.633], [7.334, 5.796, 12.311], [2.724, 5.879, 20.846], [3.541, 6.37, 7.143], [8.438, 3.956, 7.474], [7.878, 0.091, 10.236], [2.795, 9.296, 5.82], [7.119, 2.803, 11.38], [5.598, 9.187, 6.4], [9.72, 10.258, 12.127], [0.24, 7.899, 5.954], [0.467, 9.338, 11.614], [7.82, 3.098, 25.592], [9.095, 10.417, 22.044], [10.2, 4.73, 21.998], [5.99, 6.474, 17.528], [7.819, 10.099, 25.592], [3.981, 1.345, 26.089], [6.699, 8.082, 23.099], [1.316, 6.594, 27.184], [7.864, 1.347, 27.549], [10.348, 6.596, 25.79], [10.347, 3.095, 25.792], [8.166, 6.68, 23.347], [2.611, 4.844, 27.56], [1.316, 3.094, 27.184], [8.839, 9.52, 16.882], [6.28, 5.55, 23.335], [3.962, 1.517, 23.929], [7.863, 4.846, 27.547], [6.57, 3.093, 27.178], [0.493, 6.052, 18.106], [9.233, 4.845, 26.076], [2.641, 3.1, 23.458], [9.183, 1.288, 20.545], [7.806, 2.832, 23.572], [0.17, 1.344, 27.605], [2.336, 7.2, 19.917], [4.078, 8.163, 23.881], [5.424, 1.343, 27.61], [0.452, 2.186, 20.218], [8.77, 0.663, 14.748], [1.316, 10.093, 27.185], [0.169, 4.845, 27.606], [2.57, 6.598, 25.603], [10.03, 7.772, 20.156], [1.019, 7.966, 21.704], [9.01, 8.536, 23.974], [7.299, 4.035, 20.6], [10.346, 10.094, 25.793], [8.093, 5.613, 21.483], [6.463, 10.433, 21.658], [5.094, 10.094, 25.797], [6.57, 6.593, 27.178], [2.611, 1.347, 27.561], [5.423, 8.343, 27.61], [3.369, 8.089, 14.411], [9.234, 1.344, 26.077], [6.071, 4.2, 18.999], [2.568, 3.099, 25.601], [7.821, 6.598, 25.591], [7.535, 9.909, 23.386], [6.586, 1.222, 23.778], [2.611, 8.346, 27.558], [3.983, 8.344, 26.087], [2.968, 9.036, 16.32], [0.264, 10.463, 23.338], [5.423, 4.844, 27.609], [7.862, 8.346, 27.546], [4.987, 7.904, 21.074], [5.067, 1.405, 22.277], [2.198, 1.071, 20.758], [0.169, 8.343, 27.606], [5.094, 3.094, 25.797], [10.148, 6.658, 22.497], [6.57, 10.093, 27.179], [9.234, 8.344, 26.076], [9.193, 1.365, 24.025], [9.554, 10.404, 19.171], [7.727, 2.264, 19.577], [5.095, 6.593, 25.795], [3.981, 4.844, 26.088], [2.568, 10.1, 25.602], [3.811, 4.739, 23.943], [6.645, 5.89, 13.807], [4.646, 1.876, 17.961], [3.25, 2.127, 12.57], [1.073, 9.967, 21.205], [3.301, 5.715, 17.744], [7.355, 9.587, 12.765], [1.147, 4.222, 16.127], [3.778, 0.241, 17.158], [4.213, 5.371, 21.118], [9.332, 4.467, 19.448], [2.248, 3.413, 18.299], [3.31, 10.308, 14.331], [2.981, 4.194, 15.969], [6.859, 8.321, 15.463], [1.976, 1.038, 13.911], [1.384, 4.909, 20.639], [3.409, 2.58, 21.603], [7.193, 1.567, 16.51], [6.679, 6.604, 11.05], [9.174, 7.429, 18.506], [5.605, 9.236, 19.958], [4.043, 8.986, 18.504], [6.217, 0.006, 18.82], [2.283, 7.332, 17.665], [7.525, 4.341, 16.604], [2.141, 0.589, 18.526], [4.95, 4.071, 16.099], [0.035, 0.2, 17.493], [4.506, 6.718, 15.326], [8.896, 3.027, 21.802], [8.868, 4.717, 23.879], [7.525, 10.028, 15.308], [1.13, 8.766, 23.47], [5.342, 10.402, 16.061], [0.515, 3.935, 18.624], [0.839, 5.295, 12.438], [4.01, 0.19, 20.916], [6.299, 3.08, 22.044], [1.461, 1.404, 22.8], [6.356, 6.051, 15.825], [7.476, 8.056, 19.311], [0.692, 8.632, 17.803], [0.631, 2.145, 13.562], [4.679, 6.576, 23.065], [0.95, 4.063, 23.25], [6.517, 2.901, 17.603], [2.479, 6.672, 22.287], [0.91, 0.204, 15.819]]}, "structure_after_r2SCAN": {"cell_angstrom": [10.5, 10.5, 33.0], "elements": "O O O O O O Si O Si Si Si O O O O O Si Si Si O O O O O O Si Si Si O O O Si O O O O Si O O O O Si O O O O Si Si O O Si Si O O Si O O O O O Si Si Si Si O O O Si O O O Si O O Hf O O Hf O Hf O O O Hf O Hf O O O O Hf O Hf Hf Hf Hf O O O O O O Hf O O O Hf O Hf O O O O Hf O O Hf Hf O O O Hf O O Hf O Hf O O O Hf Hf O O O Hf Hf O O O O Hf O O O O O O O O O U O O O O U O U O O O O U U O O U O O O U O O O U O O U O O O O U O O O U O U O O", "tags": "101110011011010001010010011000100001011110010000100011110011111001010101211122122221221112212111211211222111121122221212211221122111221221112221111111111111111111111111111111111111111111111111", "positions_angstrom": [[7.892, 2.681, 9.953], [5.072, 6.774, 6.688], [4.283, 7.244, 9.942], [4.759, 8.636, 13.131], [2.698, 2.338, 15.639], [7.881, 7.636, 6.351], [1.552, 8.604, 6.693], [5.777, 9.129, 10.702], [3.177, 6.036, 9.838], [4.148, 9.952, 6.526], [8.208, 0.209, 11.876], [1.585, 6.456, 9.75], [2.979, 3.093, 6.595], [2.788, 4.622, 13.819], [3.766, 5.393, 8.418], [9.77, 1.144, 8.782], [4.413, 2.364, 6.826], [5.679, 9.553, 12.252], [8.202, 1.289, 9.186], [3.209, 5.097, 11.172], [1.189, 4.68, 8.177], [5.832, 3.13, 6.518], [9.703, 2.528, 17.426], [2.469, 7.542, 7.558], [9.342, 5.638, 5.63], [10.1, 6.222, 11.704], [4.413, 1.626, 11.664], [9.357, 4.074, 6.076], [6.7, 7.83, 8.542], [0.802, 9.751, 7.557], [-0.044, 7.792, 11.52], [0.252, 5.694, 9.038], [4.373, 0.968, 5.978], [9.897, 6.681, 8.038], [2.63, 5.498, 6.095], [2.546, 7.057, 12.769], [3.447, 0.871, 8.98], [7.292, 4.29, 11.983], [0.761, 9.873, 10.156], [8.755, 6.286, 12.59], [1.567, 9.577, 12.768], [7.42, 2.819, 6.798], [1.883, 1.278, 8.796], [5.531, 2.65, 11.13], [0.444, 3.66, 5.988], [4.423, 2.023, 8.415], [1.805, 4.212, 6.72], [0.62, 0.262, 8.796], [7.798, 1.712, 12.334], [3.784, 10.035, 8.118], [9.432, 7.019, 6.497], [6.34, 7.835, 6.965], [5.245, 0.58, 12.574], [9.772, 5.44, 10.284], [5.852, 7.673, 9.995], [8.154, 7.043, 16.761], [8.34, 2.939, 5.39], [7.462, 1.465, 7.732], [1.696, 6.774, 15.607], [3.787, 0.671, 10.518], [2.346, 5.489, 12.526], [7.236, 5.856, 12.29], [2.318, 6.286, 20.629], [3.541, 6.37, 7.143], [8.438, 3.956, 7.474], [7.899, 0.107, 10.256], [2.795, 9.296, 5.82], [7.121, 2.85, 11.363], [5.598, 9.187, 6.4], [9.717, 10.297, 12.185], [0.24, 7.899, 5.954], [0.422, 9.321, 11.641], [7.392, 3.478, 25.411], [8.602, 10.841, 21.837], [9.759, 5.097, 21.784], [5.558, 6.918, 17.326], [7.391, 10.48, 25.411], [3.553, 1.725, 25.908], [6.231, 8.418, 22.942], [0.888, 6.974, 27.003], [7.435, 1.727, 27.368], [9.92, 6.976, 25.609], [9.919, 3.476, 25.611], [7.742, 7.038, 23.168], [2.182, 5.224, 27.379], [0.888, 3.474, 27.004], [8.106, 9.745, 17.018], [5.868, 5.892, 23.189], [3.541, 1.899, 23.745], [7.435, 5.226, 27.366], [6.142, 3.473, 26.998], [0.086, 6.37, 17.911], [8.805, 5.225, 25.895], [2.224, 3.504, 23.303], [8.772, 1.667, 20.323], [7.393, 3.201, 23.392], [-0.258, 1.724, 27.424], [1.899, 7.588, 19.683], [3.62, 8.528, 23.698], [4.995, 1.723, 27.429], [0.061, 2.603, 20.045], [8.775, 0.648, 15.098], [0.888, 10.473, 27.004], [-0.259, 5.225, 27.425], [2.141, 6.978, 25.422], [9.618, 8.222, 19.926], [0.582, 8.342, 21.538], [8.566, 8.926, 23.762], [6.856, 4.397, 20.427], [9.918, 10.474, 25.612], [7.641, 5.985, 21.303], [5.948, 10.741, 21.528], [4.666, 10.474, 25.616], [6.142, 6.973, 26.997], [2.182, 1.728, 27.38], [4.995, 8.723, 27.429], [3.029, 8.405, 14.06], [8.805, 1.725, 25.896], [5.61, 4.542, 18.87], [2.14, 3.479, 25.42], [7.392, 6.978, 25.41], [7.076, 10.277, 23.226], [6.17, 1.603, 23.588], [2.183, 8.726, 27.377], [3.554, 8.724, 25.906], [2.488, 9.115, 16.005], [-0.193, 10.838, 23.15], [4.995, 5.224, 27.428], [7.434, 8.726, 27.365], [4.464, 8.312, 20.876], [4.631, 1.791, 22.102], [1.757, 1.468, 20.664], [-0.259, 8.723, 27.426], [4.666, 3.474, 25.616], [9.712, 7.03, 22.266], [6.142, 10.473, 26.998], [8.806, 8.724, 25.895], [8.78, 1.745, 23.836], [9.232, 10.843, 18.904], [7.317, 2.636, 19.347], [4.666, 6.973, 25.614], [3.553, 5.224, 25.907], [2.14, 10.48, 25.421], [3.38, 5.14, 23.752], [6.421, 6.041, 13.696], [4.32, 2.183, 17.823], [3.18, 2.285, 12.426], [0.588, 10.374, 21.049], [2.872, 6.021, 17.667], [7.268, 9.671, 12.742], [0.771, 4.386, 16.013], [3.233, 0.523, 16.936], [3.803, 5.773, 20.924], [8.962, 4.838, 19.339], [1.852, 3.698, 18.187], [3.176, 10.69, 14.258], [2.608, 4.547, 15.908], [6.63, 8.568, 15.179], [1.804, 1.335, 13.745], [0.989, 5.294, 20.411], [2.978, 2.976, 21.442], [6.694, 1.931, 16.046], [6.636, 6.665, 11.014], [8.709, 7.798, 18.35], [5.207, 9.588, 19.805], [3.542, 9.489, 18.245], [5.971, 0.323, 18.74], [1.822, 7.628, 17.404], [7.12, 4.57, 16.619], [1.643, 0.886, 18.191], [4.597, 4.479, 16.035], [-0.47, 0.54, 17.12], [4.184, 7.04, 15.117], [8.469, 3.386, 21.596], [8.463, 5.094, 23.675], [7.023, 10.426, 15.383], [0.674, 9.135, 23.288], [4.941, 10.473, 16.113], [0.116, 4.266, 18.47], [0.738, 5.311, 12.375], [3.567, 0.591, 20.693], [5.876, 3.444, 21.863], [1.057, 1.763, 22.641], [6.004, 6.426, 15.666], [7.0, 8.329, 19.284], [0.145, 8.938, 17.411], [0.451, 2.378, 13.301], [4.282, 6.955, 22.91], [0.527, 4.412, 23.0], [6.026, 3.21, 17.442], [2.054, 7.06, 22.076], [0.806, 0.546, 15.651]]}, "run_times": ["melt and quench of 2 cells with the learned potential PET-MAD, 64 runs (192 atoms): 3,184 to 7,906 s each on 4 vCPUs (AMD EPYC, Intel Xeon).", "r²SCAN relaxation, 128 runs (192 atoms): 1,016 to 10,690 s each on 16 vCPUs (AMD EPYC, Intel Xeon).", "HSE06 single point, 4 runs (192 atoms): 844 to 1,442 s each on 16 vCPUs (AMD EPYC)."]}